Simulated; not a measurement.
{"formula": "SrZnCoF6", "space_group": "P-31c", "property": "band gap", "method": {"name": "HSE06, without phonons or spin–orbit coupling", "program": "dft", "known_error": "In our tests on 44 magnetic insulators of 3d metals, HSE06 missed the measured gap, mostly an edge of absorption, by 0.7 eV on average, and was usually too wide."}, "notes": ["The least direct gap is taken within one spin.", "HSE06's band edges were sought on its k-mesh, at points where the ground state's bands lie at or near their edges, and where its own levels pointed to a narrower gap. So a place that symmetry doesn't fix is usually taken from those bands, and is only rough.", "Excitations within a partly filled d shell can absorb light far below this gap.", "Coordinates of k are in the reciprocal axes of the conventional cell.", "The remaining notes are on the crystal's structure and ground state.", "r²SCAN+U can choose the wrong magnetic order, or give one to a crystal that really has none."], "caution": "The crystal's structure or ground state is in some doubt; see the notes after the results.", "values": {"band_gap_eV": 5.05, "gap_type": "indirect, but nearly direct", "valence_top_at": "near k = (0.66, −0.32, 0.26)", "conduction_bottom_at": "Γ", "least_direct_gap_eV": 5.07, "least_direct_gap_at": "Γ", "sizes_of_the_largest_moments_within_atomic_spheres_μB": {"Co": 2.66}}, "structure": {"cell": {"a": 5.343, "c": 10.37}, "sites": [["Sr", "2b", 0, 0, 0], ["Zn", "2c", "1/3", "2/3", 0.25], ["Co", "2d", "2/3", "1/3", 0.25], ["F", "12i", -0.0018, 0.3602, 0.6434]], "relaxed_in": "r²SCAN+U (U = 2.3 eV on Co)", "starting_structure": "a calculated one from the Alexandria database"}, "ground_state": {"method": "r²SCAN+U", "program": "dft", "energy_above_hull_meV_per_atom": 21, "band_gap_eV": 4.0, "magnetic_order": "ferromagnetic", "kind_of_order_is_decided_in_this_method": false}, "notes_on_the_results": {"notes": ["Both edges belong to the minority spin.", "The remaining notes are on the crystal's structure and ground state.", "The magnetic order is undecided, since the lowest states are too close to rank with confidence."]}, "run_times": {"this_property": ["HSE06 single point with band energies (18 atoms, 32 k-points, bands at 2 k-points, spin-polarised): 50 s on 16 vCPUs (AMD EPYC)."]}}